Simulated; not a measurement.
{"formula": "Pd2ZrAl", "space_group": "R-3m", "property": "electric field gradients and quadrupole couplings", "method": {"name": "r²SCAN", "program": "our DFT code", "known_error": "In our tests on 74 crystals, 83 quadrupole couplings of various elements lay typically 10% from the measured ones, and within 25% four times in five, though small ones can be far off."}, "notes": ["The gradients are for atoms at rest. Vzz is the tensor's principal value of largest size. A coupling is the size of eQVzz/h, for the isotope's tabulated quadrupole moment Q (Stone, IAEA, INDC(NDS)-0833, 2021).", "The gradient at Pd is what is left of large parts that cancel. In our repeats of gradients over 0.3 × 10²¹ V/m² that passed our other checks, our DFT code's and VASP's sizes differed by over a quarter at 3 of 36 sites of Pd and 12 of 55 of Pt."], "caution": "Some of these results are doubtful; see the notes after them.", "structure": {"cell": {"a": 4.461, "c": 11.574}, "sites": [["Pd", "6c", 0, 0, 0.2372], ["Zr", "3a", 0, 0, 0], ["Al", "3b", 0, 0, 0.5]], "relaxed_in": "r²SCAN", "starting_structure": "a calculated one from the Alexandria database"}, "values": {"sites": {"Pd": {"Vzz_1e21_V_per_m2": 3.92, "asymmetry": 0.0, "isotope": "105Pd", "quadrupole_coupling_size_MHz": 62.6, "highest_NQR_line_MHz": 18.8}, "Zr": {"Vzz_1e21_V_per_m2": -4.08, "asymmetry": 0.0, "isotope": "91Zr", "quadrupole_coupling_size_MHz": 17.4, "highest_NQR_line_MHz": 5.21}, "Al": {"Vzz_1e21_V_per_m2": 1.8, "asymmetry": 0.0, "Vzz_axis": "along c", "isotope": "27Al", "quadrupole_coupling_size_MHz": 6.37, "highest_NQR_line_MHz": 1.91}}}, "ground_state": {"method": "r²SCAN", "program": "our DFT code", "energy_above_hull_meV_per_atom": 22, "magnetic_order": "none"}, "notes_on_the_results": {"notes": ["By Löwdin's projections, Al's p orbital along the axis of Vzz holds 0.81 electrons, and the two across it 0.87 each on average. These counts move charge from anions to cations, so they compare only between sites with like neighbours, and to about 0.03 electron. In our tests an imbalance of under 0.2 electron followed the gradient poorly.", "At Pd and Zr, a coarser mesh of k-points may change the gradient by up to a quarter, or by 0.04 × 10²¹ V/m² where it is small.", "The remaining notes are on the crystal's structure and ground state.", "The crystal lies 22 meV per atom above another structure of this formula, one from OQMD in space group P6_3/mmc."]}, "run_times": {"this_property": ["Our DFT code, r²SCAN single point with electric field gradients (4 atoms, 25×25×25 k-mesh): 21 s on 16 vCPUs (Intel Xeon).", "Our DFT code, r²SCAN single point with electric field gradients (4 atoms, 18×18×18 k-mesh): 30 s on 4 vCPUs (Intel Xeon).", "Our DFT code, r²SCAN single point (4 atoms, 15×15×15 k-mesh): 26 s on 4 vCPUs (Intel Xeon).", "Together these used 9.3 vCPU-minutes."]}}